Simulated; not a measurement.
{"formula": "Au8In2Bi", "space_group": "P-1", "property": "relaxed structure and formation energy", "method": {"name": "r²SCAN", "program": "our DFT code", "known_error": "On alloys and other crystals with few anions or none in our tests, it missed measured formation enthalpies by 0.05 eV per atom and volumes by 1.5% on average. Its competing phases and elements may have used any of our builds. Put on one zero, their energies agreed within 0.13 meV per atom in nine of ten, but about one magnetic run in fifty ended in another state."}, "notes": ["The values with spin–orbit coupling rest on a further run, with no atom moved. All the others leave it out. In our tests on six compounds, our DFT code and VASP differed by 0.01 eV per atom on average in the coupling's effect on the formation energy.", "The hull is built from a list of measured and predicted phases of these elements, in the same method. Most of those were relaxed by a learned potential and then loosely by DFT, which in a few left the potential's cell as it was.", "In our tests the cohesive energies of 22 transition metals missed by 0.4 eV per atom on average, and a compound carries its elements' errors in proportion.", "Without spin–orbit coupling, which lowers free atoms of Tl, Pb, Bi and Po, the cohesive energy is too high.", "The states at the Fermi level are averaged over about 0.1 eV.", "A label such as Au1 counts that element's sites, in the structure's order.", "The crystal's structure is within 0.1 Å of space group C2/m.", "The formation energy is relative to fcc Au, tetragonal In and rhombohedral Bi.", "Our list of phases has no other structure of this formula, so none was compared."], "structure": {"cell": {"a": 5.545, "b": 5.681, "c": 7.851, "alpha": 68.7, "beta": 78.45, "gamma": 89.99}, "sites": [["Au", "2i", 0.2712, 0.8352, 0.3296], ["Au", "2i", 0.2745, 0.4239, 0.6651], ["Au", "2i", 0.2721, 0.9186, 0.6626], ["Au", "2i", 0.5002, 0.2585, 0.0005], ["In", "2i", 0.1868, 0.3424, 0.3164], ["Bi", "1a", 0, 0, 0]], "relaxed_in": "r²SCAN", "before_relaxation": {"source": "a calculated one from the Alexandria database", "space_group": "P-1", "cell": {"a": 5.556, "b": 5.768, "c": 7.891, "alpha": 68.84, "beta": 79.03, "gamma": 89.44}, "sites": [["Au", "2i", 0.2542, 0.8311, 0.3333], ["Au", "2i", 0.2822, 0.4217, 0.6677], ["Au", "2i", 0.282, 0.9181, 0.6643], ["Au", "2i", 0.4963, 0.2575, 0.0022], ["In", "2i", 0.1832, 0.3422, 0.3167], ["Bi", "1a", 0, 0, 0]]}}, "values": {"formation_energy_eV_per_atom": -0.062, "energy_above_hull_meV_per_atom": 46, "cohesive_energy_eV_per_atom": 3.19, "band_gap_eV": 0.0, "states_at_fermi_level_per_eV_per_atom": 0.29, "unenhanced_sommerfeld_coefficient_mJ_per_K2_per_mol_of_atoms": 0.68, "density_g_per_cm3": 14.87, "volume_Å3_per_atom": 20.46, "magnetic_order": "none", "formation_energy_with_spin_orbit_eV_per_atom": -0.042, "band_gap_with_spin_orbit_eV": 0.0, "states_at_fermi_level_with_spin_orbit_per_eV_per_atom": 0.3, "dimensions_of_bonding": 3, "is_polar": false, "nearest_neighbours_Å": {"Au–Au": 2.74, "Au–In": 2.88, "Au–Bi": 2.97}, "neighbours": {"Au1": "8 Au (6 at 2.82 to 2.92 and 2 at 3.32 to 3.35 Å), 3 In (1 at 2.88, 1 at 2.89 and 1 at 3.21 Å) and 1 Bi at 3.10 Å [anticuboctahedron]", "Au2": "7 Au at 2.80 to 3.35 Å, 3 In (1 at 2.88, 1 at 3.06 and 1 at 3.32 Å) and 1 Bi at 2.97 Å", "Au3": "7 Au at 2.80 to 3.32 Å, 3 In (1 at 2.89, 1 at 3.03 and 1 at 3.35 Å) and 1 Bi at 2.97 Å", "Au4": "6 Au at 2.74 to 3.00 Å, 2 In at 2.92 Å and 2 Bi at 3.14 Å", "In": "11 Au at 2.88 to 3.35 Å", "Bi": "10 Au (4 at 2.97, 2 at 3.10 and 4 at 3.14 Å)"}, "shortest_distances_of_other_pairs_Å": {"In–Bi": 3.94}, "lowest_mixture_of_other_formulas": [{"formula": "Au5In", "space_group": "R32", "share_of_atoms": 0.545, "formation_energy_eV_per_atom": -0.095, "structure_is_from": "Alexandria"}, {"formula": "Au2InBi", "space_group": "Pmmn", "share_of_atoms": 0.364, "formation_energy_eV_per_atom": -0.155, "structure_is_by_analogy": true}, {"formula": "Au", "share_of_atoms": 0.091}], "energy_above_that_mixture_meV_per_atom": 46}, "notes_on_the_results": {"notes": ["DFT reaches this structure both by itself and after a learned potential has taken the relaxation's first steps. No distortion of lower symmetry was looked for, except any that an order of spins or orbitals brings, so the crystal may be unstable against one.", "No lower state came from starting with parallel spins."]}, "run_times": {"relaxation_and_ground_state": ["The learned potential PET-MAD, first guess at the structure, which DFT may not use (11 atoms): 16 s on 4 vCPUs (AMD EPYC).", "Our DFT code, r²SCAN single point, 2 runs (11 atoms, 48 k-points, spin-polarised): 33 to 34 s each on 4 vCPUs (Intel Xeon).", "Our DFT code, r²SCAN single point, 3 runs (11 atoms, 168 k-points, light settings): from 7 s to 23 s (spin-polarised) on 16 vCPUs, summing to 38 s.", "Our DFT code, r²SCAN relaxation, 3 runs (11 atoms): from 15 s (72 k-points, 4 steps) to 50 s (192 k-points, 8 steps) on 16 vCPUs, summing to 91 s.", "Our DFT code, r²SCAN single point with band energies (11 atoms, 245 k-points, bands at 484 k-points): 29 s on 16 vCPUs (AMD EPYC).", "Our DFT code, r²SCAN single point with density of states (11 atoms, 96 k-points, 768-point k-mesh for the density of states): 31 s on 16 vCPUs (Intel Xeon).", "Our DFT code, r²SCAN+SOC single point with density of states (11 atoms, 96 k-points, 768-point k-mesh for the density of states): 3.0 min on 16 vCPUs (Intel Xeon).", "Together these used 1.7 vCPU-hours."]}}